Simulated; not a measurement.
{"formula": "SrCaPdO3", "space_group": "C2/m", "property": "relaxed structure and formation energy", "method": {"name": "r²SCAN", "program": "dft", "known_error": "On oxides and halides in our tests, it missed measured formation enthalpies by 0.07 eV per atom and volumes by 1% on average. Its competing phases and elements may have used any of our builds. Put on one zero, their energies agreed within 0.13 meV per atom in nine of ten, but about one magnetic run in fifty ended in another state."}, "notes": ["A learned potential took the relaxation's first steps, and DFT finished it. No distortion of lower symmetry was looked for, except any that an order of spins or orbitals brings, so the crystal may be unstable against one.", "The hull is built from a list of measured and predicted phases of these elements, in the same method. Most of those were relaxed by a learned potential and then loosely by DFT, which in a few left the potential's cell as it was.", "In our tests the cohesive energies of 22 transition metals missed by 0.4 eV per atom on average, and a compound carries its elements' errors in proportion.", "A label such as O1 counts that element's sites, in the structure's order.", "Our list of phases has no other structure of this formula, so none was compared."], "caution": "Some of these results are doubtful; see the notes after them.", "structure": {"cell": {"a": 12.986, "b": 3.939, "c": 6.856, "beta": 105.29}, "sites": [["Sr", "4i", 0.1477, 0, 0.0756], ["Ca", "4i", 0.1486, 0, 0.5724], ["Pd", "4i", 0.4981, 0, 0.7473], ["O", "4i", 0.0001, 0, 0.2794], ["O", "4i", 0.3344, 0, 0.6604], ["O", "4i", 0.3396, 0, 0.1766]], "relaxed_in": "r²SCAN", "before_relaxation": {"source": "a calculated one from the Alexandria database", "space_group": "C2/m", "cell": {"a": 13.14, "b": 3.97, "c": 6.976, "beta": 105.41}, "sites": [["Sr", "4i", 0.1488, 0, 0.0764], ["Ca", "4i", 0.1483, 0, 0.5727], ["Pd", "4i", 0.4978, 0, 0.7523], ["O", "4i", 0.0002, 0, 0.285], ["O", "4i", 0.3336, 0, 0.662], ["O", "4i", 0.3393, 0, 0.174]]}}, "values": {"formation_energy_eV_per_atom": -2.302, "energy_above_hull_meV_per_atom": 33, "cohesive_energy_eV_per_atom": 5.05, "band_gap_eV": 0.71, "gap_is_direct": false, "least_direct_gap_eV": 1.07, "density_g_per_cm3": 5.54, "volume_Å3_per_atom": 14.09, "magnetic_order": "none", "dimensions_of_bonding": 3, "is_polar": false, "nearest_neighbours_Å": {"Pd–O": 1.98, "Ca–O": 2.33, "Sr–O": 2.4}, "neighbours": {"Sr": "7 O at 2.40 to 2.67 Å", "Ca": "7 O at 2.33 to 2.59 Å", "Pd": "4 O (2 at 1.98, 1 at 2.03 and 1 at 2.05 Å) [PdO₄ square]", "O1": "2 Pd at 1.98 Å (169° apart), 2 Ca at 2.39 and 2.41 Å and 2 Sr at 2.65 and 2.67 Å", "O2": "1 Pd at 2.05 Å, 3 Ca (1 at 2.33 and 2 at 2.58 Å) and 2 Sr at 2.64 Å", "O3": "1 Pd at 2.03 Å, 3 Sr (1 at 2.40 and 2 at 2.65 Å) and 2 Ca at 2.59 Å"}, "shortest_distances_of_other_pairs_Å": {"Ca–Pd": 3.18, "Sr–Pd": 3.19, "Sr–Ca": 3.4, "Pd–Pd": 3.4, "Ca–Ca": 3.63, "Sr–Sr": 3.67}, "lowest_mixture_of_other_formulas": [{"formula": "Sr2PdO3", "space_group": "Immm", "share_of_atoms": 0.4, "formation_energy_eV_per_atom": -2.283, "structure_is_from": "the Materials Project"}, {"formula": "CaO", "space_group": "Fm-3m", "share_of_atoms": 0.333, "formation_energy_eV_per_atom": -3.219, "structure_is_from": "the Materials Project"}, {"formula": "SrPd3O4", "space_group": "Pm-3n", "share_of_atoms": 0.267, "formation_energy_eV_per_atom": -1.309, "structure_is_from": "the Materials Project"}], "energy_above_that_mixture_meV_per_atom": 33}, "notes_on_the_results": {"notes": ["Through its 7 O, Sr shares faces with 2 Ca, edges with 5 Sr, 2 Ca and 4 Pd, and corners with 6 Ca and 1 Pd. Through its 7 O, Ca shares faces with 2 Sr, edges with 2 Sr, 5 Ca and 4 Pd, and corners with 6 Sr and 1 Pd. Through its 4 O, Pd shares edges with 4 Sr and 4 Ca, and corners with 1 Sr, 1 Ca and 2 Pd (Pd–O–Pd 169°).", "The formation energy is relative to fcc Sr (ferromagnetic in r²SCAN, unlike the real metal; the moments lower that metal by about 8 meV per Sr atom), fcc Ca, fcc Pd (ferromagnetic in r²SCAN, unlike the real metal; the moments lower that metal by about 10 meV per Pd atom) and O₂ molecules.", "No moments survive from a start with parallel spins.", "The band gap is indirect, from the zone-boundary point k = (0.5, 0.5, 0) to Γ. The least direct gap lies at the zone-boundary point k = (1, 0, 0). Here k is in the reciprocal axes of the conventional cell.", "In our tests on compounds of Rh, Ir, Pd, Pt or Au with oxygen or a halogen, so narrow a gap in r²SCAN was typically 45 to 65% narrower than HSE06's, which may itself be too wide."]}, "run_times": {"relaxation_and_ground_state": ["The learned potential PET-MAD, first guess at the structure, which DFT may not use (12 atoms): 12 s on 4 vCPUs (AMD EPYC).", "r²SCAN single point, 3 runs (12 atoms): from 16 s (72 k-points, spin-polarised) to 23 s (288 k-points) on 4 vCPUs (AMD EPYC), summing to 60 s.", "r²SCAN relaxation (12 atoms, 120 k-points, 6 steps): 11 s on 16 vCPUs (AMD EPYC).", "r²SCAN single point with band energies (12 atoms, 128 k-points, bands at 226 k-points): 10 s on 16 vCPUs (AMD EPYC).", "r²SCAN single point with band energies (12 atoms, 128 k-points, bands at 32 k-points): 17 s on 4 vCPUs (AMD EPYC).", "Together these used 12 vCPU-minutes."]}}